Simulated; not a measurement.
{"formula": "CuFeRhO4", "space_group": "P4_122", "property": "relaxed structure and formation energy", "method": {"name": "r²SCAN+U (U = 3 eV on Cu and 2.5 eV on Fe)", "program": "dft", "known_error": "On oxides, oxysalts and halides of mono- and divalent Cu in our tests, each left out of the fit of its elements' energies, it missed measured formation enthalpies by 0.02 eV per atom on average. Its competing phases and elements may have used any of our builds. Put on one zero, their energies agreed within 0.13 meV per atom in nine of ten, but about one magnetic run in fifty ended in another state."}, "notes": ["A learned potential took the relaxation's first steps, and DFT finished it. No distortion of lower symmetry was looked for, except any that an order of spins or orbitals brings, so the crystal may be unstable against one.", "The hull is built from a list of measured and predicted phases of these elements, in the same method. Most of those were relaxed by a learned potential and then loosely by DFT, which in a few left the potential's cell as it was.", "The energies of the metals with a U, and of O₂, F₂ and Cl₂, each have a shift that is fitted to measured formation enthalpies.", "A label such as O1 counts that element's sites, in the structure's order.", "The formation energy is relative to Cu's fitted energy, Fe's fitted energy, fcc Rh and O₂'s fitted energy.", "Our list of phases has no other structure of this formula, so none was compared.", "In our tests on ten oxides and oxychlorides of divalent Cu, the gap in r²SCAN with a U missed measured ones by 0.4 eV on average, and was from 1.0 too narrow to 0.4 too wide.", "r²SCAN+U can choose the wrong magnetic order, or give one to a crystal that really has none.", "Where Cu is beyond divalent, the gap and the moments can be false: r²SCAN with a U gave both to LaCuO₃, whose films are paramagnetic metals (Wang et al., arXiv:2504.07369, 2025)."], "caution": "Some of these results are doubtful; see the notes after them.", "structure": {"cell": {"a": 6.161, "c": 7.868}, "sites": [["Cu", "4c", 0.2545, 0.2545, 0.375], ["Fe", "4a", 0, 0.2489, 0], ["Rh", "4b", 0.5, 0.2463, 0], ["O", "8d", 0.0309, 0.2476, 0.744], ["O", "8d", 0.2495, 0.4635, 0.0073]], "relaxed_in": "r²SCAN+U (U = 3 eV on Cu and 2.5 eV on Fe)", "before_relaxation": {"source": "a calculated one from the Open Quantum Materials Database", "space_group": "P4_122", "cell": {"a": 6.091, "c": 8.074}, "sites": [["Cu", "4c", 0.2534, 0.2534, 0.375], ["Fe", "4a", 0, 0.247, 0], ["Rh", "4b", 0.5, 0.2468, 0], ["O", "8d", 0.0256, 0.2474, 0.7498], ["O", "8d", 0.2473, 0.4685, 0.0028]]}}, "values": {"formation_energy_eV_per_atom": -1.159, "energy_above_hull_meV_per_atom": 43, "band_gap_eV": 0.27, "gap_is_direct": false, "least_direct_gap_eV": 0.5, "density_g_per_cm3": 6.37, "volume_Å3_per_atom": 10.67, "magnetic_order": "ferrimagnetic", "kind_of_order_is_decided_in_this_method": true, "net_moment_μB_per_formula_unit": 4.0, "dimensions_of_bonding": 3, "is_polar": false, "nearest_neighbours_Å": {"Cu–O": 1.97, "Fe–O": 2.02, "Rh–O": 2.04}, "neighbours": {"Cu": "4 O (2 at 1.97 and 2 at 1.99 Å) [CuO₄ tetrahedron, angles 101 to 124°]", "Fe": "6 O (2 at 2.02 and 4 at 2.03 Å) [FeO₆ octahedron, angles 82 to 99°]", "Rh": "6 O (4 at 2.04 and 2 at 2.05 Å) [RhO₆ octahedron, angles 81 to 99°]", "O1": "1 Cu at 1.99 Å, 2 Fe at 2.02 and 2.03 Å and 1 Rh at 2.05 Å", "O2": "1 Cu at 1.97 Å, 1 Fe at 2.03 Å and 2 Rh at 2.04 Å"}, "shortest_distances_of_other_pairs_Å": {"Fe–Rh": 2.93, "Fe–Fe": 2.93, "Rh–Rh": 2.96, "Cu–Rh": 3.32, "Cu–Fe": 3.34, "Cu–Cu": 3.61}, "lowest_mixture_of_other_formulas": [{"formula": "Fe2O3", "space_group": "R-3c", "share_of_atoms": 0.357, "formation_energy_eV_per_atom": -1.703, "structure_is_from": "the Materials Project"}, {"formula": "CuRhO2", "space_group": "R-3m", "share_of_atoms": 0.286, "formation_energy_eV_per_atom": -0.882, "structure_is_from": "the Materials Project"}, {"formula": "RhO2", "space_group": "P4_2/mnm", "share_of_atoms": 0.214, "formation_energy_eV_per_atom": -1.055, "structure_is_from": "the Materials Project"}, {"formula": "CuO", "space_group": "C2/c", "share_of_atoms": 0.143, "formation_energy_eV_per_atom": -0.813, "structure_is_from": "the Materials Project"}], "energy_above_that_mixture_meV_per_atom": 43}, "notes_on_the_results": {"notes": ["Through its 4 O, Cu shares corners with 6 Fe and 6 Rh. Through its 6 O, Fe shares edges with 2 Fe and 4 Rh, and corners with 6 Cu. Through its 6 O, Rh shares edges with 4 Fe and 2 Rh, and corners with 6 Cu.", "Occupations of the d shells' natural orbitals, out of 1 for each spin, with U = 3 eV on Cu and 2.5 eV on Fe: Cu, majority 0.99 × 5 and minority 1.00, 0.99 × 3, 0.42; Fe, majority 1.00 × 3, 0.99 × 2 and minority 0.29, 0.26, 0.10, 0.09, 0.07.", "The electrons with a U may settle in several states, and this is the lowest that a search found in this cell.", "The band gap runs from the top of the valence bands at M in the minority spin to the bottom of the conduction bands at a point near k = (0.5, 0, 0.43) in the other. The least direct gap within one spin lies at a point near k = (0.05, 0.04, 0). Here k is in the reciprocal axes of the conventional cell."]}, "run_times": {"relaxation_and_ground_state": ["The learned potential PET-OMat, first guess at the structure, which DFT may not use (28 atoms): 13 s on 4 vCPUs (AMD EPYC).", "r²SCAN+U single point, 17 runs (28 atoms): from 29 s (3×3×3 k-mesh, spin-polarised, light settings) to 87 s (36 k-points, spin-polarised) on 4 vCPUs (Intel Xeon), summing to 18 min.", "r²SCAN+U single point, 73 runs (spin-polarised): from 22 s (28 atoms, 64 k-points, light settings) to 4.3 min (56 atoms, 144 k-points) on 16 vCPUs, summing to 61 min.", "r²SCAN+U search for the lowest filling of the orbitals, 2 runs (28 atoms, 8 k-points, spin-polarised, light settings): 50 s to 21 min each on 4 vCPUs (Intel Xeon).", "r²SCAN+U relaxation, 7 runs (spin-polarised): from 34 s (28 atoms, 64 k-points, 6 steps) to 2.7 min (56 atoms, 36 k-points, 5 steps) on 16 vCPUs, summing to 8.1 min.", "r²SCAN+U single point (28 atoms, 36 k-points, spin-polarised): 3.9 min on 4 vCPUs (Intel Xeon).", "r²SCAN+U single point with band energies, 3 runs (28 atoms, 150 k-points, spin-polarised): from 36 s (bands at 17 k-points) to 82 s (bands at 63 k-points) on 16 vCPUs (Intel Xeon), summing to 2.8 min.", "Together these used 22 vCPU-hours."]}}